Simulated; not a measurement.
{"formula": "Rb2GeB4O9", "space_group": "P2_1", "property": "surface energy and band edges", "of": {"face": "(1 0 0)", "termination": "O, with O at 0.21 Å beneath it as cut"}, "method": {"name": "r²SCAN on a slab, with HSE06 for the band edges that are marked so", "program": "dft", "known_error": "In our tests on ten faces, ionisation energies were on average 0.4 eV off in HSE06 and 0.8 in r²SCAN, and up to 1.1 and 1.7 too low (MgO), and seven faces' affinities 0.3 and 0.4 eV off on average, and up to 0.9 and 1.2; the surface energy is untested."}, "notes": ["The band edges are the crystal's own, and leave out the face's states in the gap.", "The cut shares one plane's atoms unevenly between the two sides, and a face that ends in a whole plane can have very different values.", "The cut breaks 18.2 Rb–O (2.82 to 3.53 Å) and 3.0 B–O (1.39 to 1.45 Å) bonds per nm², for the two new faces together.", "The slab is bare and stoichiometric. A learned potential (PET-OMat) chose its cut and starting positions, from which r²SCAN relaxed it, with its middle held. A reconstruction may have been missed.", "The remaining notes are on the crystal's structure and ground state.", "The gap in r²SCAN is typically 20 to 30% too narrow, by our tests."], "caution": "Some of these results are doubtful; see the notes after them.", "values": {"surface_energy_J_per_m2": 0.75, "ionisation_energy_eV": 5.93, "electron_affinity_eV": 1.04, "ionisation_energy_hse06_eV": 6.8, "electron_affinity_hse06_eV": 0.78, "gap_at_face_eV": 4.24, "filled_surface_states_above_valence_top_eV": 0.45, "empty_surface_states_below_conduction_bottom_eV": 0.2, "tensile_surface_stress_averaged_over_directions_N_per_m": 0.5, "outer_atoms_move_out_from_slab_middle_A": {"O": 0.01}}, "structure": {"cell": {"a": 6.623, "b": 9.941, "c": 13.247, "beta": 90.39}, "sites": [["Rb", "2a", 0.2069, 0, 0.1266], ["Rb", "2a", 0.2456, 0.7248, 0.3843], ["Rb", "2a", 0.2719, 0.7218, 0.8643], ["Rb", "2a", 0.2787, 0.9426, 0.6182], ["Ge", "2a", 0.2424, 0.2161, 0.3699], ["Ge", "2a", 0.2553, 0.2257, 0.8837], ["B", "2a", 0.0062, 0.5281, 0.1754], ["B", "2a", 0.0985, 0.5527, 0.6613], ["B", "2a", 0.1578, 0.39, 0.0442], ["B", "2a", 0.1634, 0.4115, 0.5157], ["B", "2a", 0.3063, 0.3907, 0.2074], ["B", "2a", 0.3637, 0.4173, 0.7447], ["B", "2a", 0.4303, 0.5495, 0.5934], ["B", "2a", 0.4559, 0.5297, 0.0754], ["O", "2a", 0.0155, 0.9754, 0.9195], ["O", "2a", 0.0224, 0.4637, 0.5792], ["O", "2a", 0.0643, 0.1314, 0.2967], ["O", "2a", 0.0826, 0.3095, 0.9591], ["O", "2a", 0.0916, 0.3115, 0.4531], ["O", "2a", 0.1169, 0.1332, 0.7932], ["O", "2a", 0.1419, 0.4825, 0.2448], ["O", "2a", 0.1696, 0.4614, 0.7464], ["O", "2a", 0.2336, 0.3087, 0.1253], ["O", "2a", 0.2657, 0.6331, 0.6264], ["O", "2a", 0.3159, 0.4854, 0.0073], ["O", "2a", 0.3589, 0.4542, 0.5122], ["O", "2a", 0.3909, 0.3123, 0.2894], ["O", "2a", 0.4028, 0.1248, 0.4495], ["O", "2a", 0.4158, 0.1287, 0.9609], ["O", "2a", 0.4294, 0.3208, 0.8133], ["O", "2a", 0.4744, 0.4813, 0.1711], ["O", "2a", 0.494, 0.9637, 0.3203]], "relaxed_in": "r²SCAN", "starting_structure": "a measured one from the Crystallography Open Database", "slab": {"atoms": 192, "thickness_A": 19.9, "surface_cell": {"a": 9.94, "b": 13.25, "gamma": 90.0}}}, "ground_state": {"method": "r²SCAN", "program": "dft", "energy_above_hull_meV_per_atom": 0, "magnetic_order": "none"}, "notes_on_the_results": {"notes": ["Relaxing moves O atoms by up to 3.3 Å, so the values are of a face that has rearranged, and may no longer end as it was cut.", "The lowest of the face's empty states lies only 1.24 eV under the vacuum level, and so may reach well outside the face.", "Another cut of this face gives 0.71 J/m²."]}, "run_times": {"this_property": ["The learned potential PET-OMat, first guess at the structure, which DFT may not use (64 atoms): 32 s on 4 vCPUs (Intel Xeon).", "The learned potential PET-OMat, screening and relaxations of candidate slabs, 4 runs: from 6.8 min (at most 128 atoms, 1 face) to 18 min (at most 200 atoms, 4 faces) on 16 vCPUs (AMD EPYC), summing to 50 min.", "r²SCAN relaxation in a fixed cell, 8 runs (cell with vacuum): from 42 s (64 atoms, 6 k-points, 10 steps) to 7.4 min (128 atoms, 4 k-points, 13 steps) on 16 vCPUs, summing to 23 min.", "r²SCAN single point, 13 runs: from 19 s (128 atoms, 2 k-points, cell with vacuum) to 3.9 min (192 atoms, 6 k-points, cell with vacuum) on 16 vCPUs, summing to 15 min.", "r²SCAN single point with band energies, 5 runs: from 18 s (64 atoms, 18 k-points, bands at 1 k-point) to 3.8 min (192 atoms, 6 k-points, bands at 12 k-points, cell with vacuum) on 16 vCPUs, summing to 10 min.", "HSE06 single point with band energies (64 atoms, 8 k-points, bands at 2 k-points): 46 s on 32 vCPUs (Intel Xeon).", "HSE06 single point, 2 runs (128 atoms, 2 k-points, cell with vacuum): 3.0 to 4.1 min each on 16 vCPUs (Intel Xeon).", "Together these used 28 vCPU-hours.", "These runs were for 5 cuts of its faces together."]}}